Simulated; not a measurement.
{"formula": "MnFeCrSe4", "space_group": "P4_122", "property": "orbital make-up of the electronic states", "method": {"name": "r²SCAN, with Löwdin's projections of the states", "program": "our DFT code", "known_error": "In our tests on 61 crystals, our DFT code and VASP agreed within 0.05 eV on a centre and 1 point on a share nine times in ten, but another choice of orbitals often changes a share by 10 to 60% of itself, and typically moves a centre by 0.1 eV, or by 0.3 for an early metal's d and 0.7 for a metal's p."}, "notes": ["Our DFT code projects the states on free atoms' orbitals, made orthogonal by Löwdin's method, and our own script averages over energy, so counts and shares are approximate.", "A shell's centre is the mean energy of the middle 80% of its filled states, over all its element's atoms, and its marks are the means around their 10% and 90% points. Its count includes its share of the bonds, so a formally empty shell has one too.", "Energies are from the Fermi level, and states are counted down to −12 eV, or −17 for Cr 3d and Se 4p. A shell may have gaps between its marks, so its centre is a mean and needn't be a level. Weight in a distant band can pull a mark far out, and the centre too.", "Densities of states are of both spins, and are converged to about 5%, except beside narrow peaks and in dips. Those at the Fermi level are averaged over about 0.1 eV, so beside a steep edge they take in its tail.", "The rest of the states lies in shells that aren't named, such as most elements' outer s, or in no orbital, as between the atoms. Most metals' empty p shells aren't projected on, so their neighbours' counts and shares take in part of that weight.", "These states are calculated without spin–orbit coupling, which would split Se 4p.", "The remaining notes are on the crystal's structure and ground state.", "r²SCAN can give a metal moments that are too large, or that the real one lacks, and can choose the wrong order."], "caution": "Some of these results are doubtful; see the notes after them.", "values": {"filled_shells": {"Mn 3d": {"electrons_per_atom": 5.3, "centre_eV": -3.39, "lower_mark_eV": -4.7, "upper_mark_eV": -1.7}, "Fe 3d": {"electrons_per_atom": 6.1, "centre_eV": -4.77, "lower_mark_eV": -5.8, "upper_mark_eV": -1.8}, "Cr 3d": {"electrons_per_atom": 4.7, "centre_eV": -2.63, "lower_mark_eV": -5.1, "upper_mark_eV": -1.4}, "Se 4p": {"electrons_per_atom": 4.8, "centre_eV": -3.34, "lower_mark_eV": -5.5, "upper_mark_eV": -1.3}}, "states_at_the_fermi_level_per_eV_per_atom": 0.062, "mean_states_per_eV_per_atom_in_ranges_from_the_fermi_level": {"−1.5 to 0 eV": 0.39, "−0.3 to 0 eV": 0.036, "0 to 0.3 eV": 0.66, "0 to 1.5 eV": 0.54}, "shares_at_the_fermi_level_percent": {"Fe 3d": 80, "Se 4p": 8, "Cr 3d": 5, "Mn 3d": 1, "the rest": 6}, "states_at_the_fermi_level_per_eV_per_atom_of_its_element": {"Mn 3d": 0.005, "Fe 3d": 0.35, "Cr 3d": 0.021, "Se 4p": 0.009}}, "structure": {"cell": {"a": 7.532, "c": 10.617}, "sites": [["Mn", "4c", 0.2538, 0.2538, 0.375], ["Fe", "4a", 0, 0.2448, 0], ["Cr", "4b", 0.5, 0.2483, 0], ["Se", "8d", 0.0157, 0.253, 0.7567], ["Se", "8d", 0.2519, 0.4784, 0.9894]], "relaxed_in": "r²SCAN", "starting_structure": "a calculated one from the Open Quantum Materials Database"}, "ground_state": {"method": "r²SCAN", "program": "our DFT code", "energy_above_hull_meV_per_atom": 38, "magnetic_order": "ferrimagnetic"}, "notes_on_the_results": {"notes": ["Averaged over about 0.1 eV, the curve that gives the ranges' means has 0.223 at its own Fermi level, so the figures at the Fermi level depend much on how the states are smeared and sampled.", "Within 1.5 eV of the Fermi level the density of states, per eV and atom and averaged over about 0.1 eV, is highest (1.11) at the upper end of that range. Within 1.5 eV of the Fermi level it is lowest (0.037) at −0.15 eV.", "The remaining notes are on the crystal's structure and ground state.", "The ground state's bands, in r²SCAN, touch or overlap only slightly, and that functional can close a real gap."]}, "run_times": {"this_property": ["Our DFT code, r²SCAN single point with density of states (28 atoms, 100 k-points, 567-point k-mesh for the density of states, spin-polarised): 18 min on 16 vCPUs (Intel Xeon)."]}}